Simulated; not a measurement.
{"subject": "Diffusion of one Cu adatom on Cu(111)", "series": ["Adatoms on Cu(111), in which the adatom changes", "Cu adatoms on metals' close-packed faces, in which the substrate's metal changes", "Metals' own adatoms on metals' close-packed faces, in which the metal changes"], "substrate": "The cell has Cu₆₄ and one adatom, in 10.07 × 10.07 Å at 60°, and is 21.7 Å high. It was cut from the fcc crystal (a = 3.561 Å in r²SCAN+rVV10), with close-packed rows along x, and its lowest 32 atoms are held. The clean slab was relaxed in each semilocal method, also from one random shake, which found nothing lower by over 0.02 eV. No other reconstruction was tried, whatever the real face does.", "method": {"r²SCAN+rVV10": "Plane-wave PAW in the DFT code, with a cutoff of 450 eV (the middle of a smooth one), 3 × 3 k-points centred on Γ, Gaussian smearing of 0.15 eV extrapolated to zero, and a dipole correction. Sites and saddles were run without spin, unless a test of each found a lower magnetic state. Each site and saddle is converged to 0.03 eV/Å on DFT's own forces, and each saddle's DFT curvature along its path is negative or nearly zero, unless a doubt says otherwise. Forces had an SCF tolerance of 1e-6 eV an atom, which is looser than the default. Each energy had the default, and the program's search for lower electronic states.", "PBEsol": "Converged in the same way at its own lattice constant (+0.1%), with a cutoff of 420 eV. Its points began at r²SCAN+rVV10's, and it had no search of its own for other sites or paths.", "RPBE": "Converged in the same way at its own lattice constant (+3.2%), with a cutoff of 420 eV. Its points began at r²SCAN+rVV10's, and it had no search of its own for other sites or paths.", "search": "The learned potential PET-MAD-S v1.6.0, corrected to this case's 9 r²SCAN+rVV10 points, proposed the structures. From 6 unlike places it found 2 sites and traced 1 path between sites, and 4 exchanges with one surface atom, of which DFT followed the lowest if it came within about 0.6 eV of the hops. Every energy here is DFT's, but which sites a saddle joins, and the stability of each point in other directions, rest on that corrected potential.", "left_out": "The energies have no zero-point or thermal part, and no spin–orbit coupling. The cell is neutral, and the surface has no defects but those named."}, "known_errors": ["Against 87 measured barriers on flat faces, mostly of metals, r²SCAN+rVV10's median error is 26% (0.08 eV), more often too high than too low, which misses our mark of 20%. Between cases that share an adatom or a substrate and differ by over 0.1 eV, it has the right order in 169 of 186 pairs, with a mean error of 47% of the mean difference. The measurements have errors too, and those of different laboratories sometimes differ severalfold. On the 67 that all three have, the median errors are 25% in r²SCAN+rVV10, 26% in PBEsol and 19% in RPBE.", "Against 26 measured adsorption energies of metal atoms, nearly all on metals, r²SCAN+rVV10's median error is 26% (0.53 eV; always guessing the measured median gives 15%), and it binds too strongly in 21. That misses our mark of 10%.", "A harder search from other starts, begun on another potential, was made for 24 random cases of this sort. It changed none of 31 barriers by over 0.03 eV, and 2 more had a value in only one of the searches. Rearranged structures are only met by chance, and it met one over 0.1 eV below the usual search's lowest in 1 of those cases. In one its lowest site was 1.6 eV (20%) higher.", "In 15 random cases on flat metals, two more layers with a finer k-mesh and more vacuum changed barriers by a mean of 0.01 eV (2% of their mean size) and at most 0.03 eV, and adsorption energies by a mean of 0.04 eV (1% or less of their mean size) and at most 0.14 eV. In 1 case the larger cell gave no barrier. In one more the two cells' lowest sites were unlike structures, 2.8 eV apart.", "In 11 random cases on flat metals, a wider cell changed barriers by a mean of 0.01 eV (3% of their mean size) and at most 0.07 eV, and adsorption energies by a mean of 0.04 eV (1% of their mean size) and at most 0.11 eV. In one more the two cells' lowest sites were unlike structures, 1.1 eV apart."], "meanings": "An adsorption energy is from the clean slab and the free atom, and is negative where the atom binds. A barrier for hopping is the highest saddle on the lowest route that was found from the adatom's lowest site to a copy of it, less that site's energy. A structure counts as rearranged, and not as a site, if an atom of the slab has left its place, or if the adatom lies over 2 Å below where it would touch the slab from above (by covalent radii).", "energies_eV": {"barrier for hopping, in the easiest direction": {"r²SCAN+rVV10": 0.058, "PBEsol": 0.059, "RPBE": 0.052}, "adsorption energy": {"r²SCAN+rVV10": -3.188, "PBEsol": -3.116, "RPBE": -2.338}}, "agreement_between_methods": ["The barrier for hopping spans 0.007 eV among these 3 methods, or 12% of their mean size.", "The adsorption energy spans 0.850 eV among these 3 methods, or 30% of their mean size.", "They agree on the sign of each energy that more than one of them gives."], "rates_per_second": {"about": "At 25, 100, 250 and 400 °C, for crossing one copy of that saddle from the site that its barrier counts from, by transition-state theory with no tunnelling or recrossing. Every method takes r²SCAN+rVV10's prefactors, which treat the adatom alone, on a held slab, as a quantum harmonic oscillator. The prefactors haven't been checked against measurements, and an error of 0.1 eV in a barrier changes a rate 49-fold at 25 °C and 5.6-fold at 400 °C.", "hopping, in the easiest direction": {"prefactor": "2.0e12, 2.0e12, 2.0e12, 2.0e12 (from vibrations of 2.7, 2.7 and 5.7 THz at the site, and 3.6 and 5.8 THz across the saddle)", "note": "The barrier is under 3 kT from 25 °C in r²SCAN+rVV10, PBEsol and RPBE. The motion is then no longer by separate hops, and the rate is only a scale.", "r²SCAN+rVV10": "2.1e11, 3.3e11, 5.5e11, 7.3e11", "PBEsol": "2.0e11, 3.2e11, 5.4e11, 7.2e11", "RPBE": "2.6e11, 4.0e11, 6.3e11, 8.1e11", "fastest_over_slowest": "1.3, 1.2, 1.2, 1.1"}}, "routes_in_r²SCAN+rVV10": {"barrier for hopping, in the easiest direction": "Routes of this height span the whole plane. On the corrected potential one of them has 2 moves, of 1.5 and 1.5 Å, and advances by (2.5, 0.0) Å."}, "sites_and_saddles_in_r²SCAN+rVV10": {"lowest site": {"place": "an fcc hollow (above no atom of the second layer)", "nearest_neighbours_A": "3 Cu at 2.35", "height_over_the_clean_slab's_outermost_atom_A": 1.81, "most_displaced_atom_of_the_slab": "Cu, by 0.03 Å", "adatom's_Bader_charge_e": 0.04, "adatom's_Hirshfeld_moment_muB": 0.0, "change_in_the_work_function_eV": -0.41, "atoms_around_the_adatom_A": "Cu 0.00 0.00 0.00; Cu 1.28 -0.74 -1.82; Cu -1.29 -0.74 -1.82; Cu 0.00 1.48 -1.82; Cu 2.51 1.45 -1.79; Cu 0.00 -2.90 -1.79; Cu -2.51 1.45 -1.79; Cu 1.26 0.73 -3.85; Cu 0.00 -1.45 -3.85; Cu -1.26 0.73 -3.85"}, "saddle of the hop": {"energy_over_the_lowest_site_eV": 0.058, "place": "a bridge", "nearest_neighbours_A": "2 Cu at 2.29, 1 Cu at 2.70", "height_over_the_clean_slab's_outermost_atom_A": 1.8, "most_displaced_atom_of_the_slab": "Cu, by 0.11 Å", "adatom's_Bader_charge_e": 0.04, "adatom's_Hirshfeld_moment_muB": 0.0, "change_in_the_work_function_eV": -0.4, "adatom's_rough_share_of_the_motion_along_the_path": 0.97, "atoms_around_the_adatom_A": "Cu 0.00 0.00 0.00; Cu 0.64 -1.17 -1.86; Cu -0.70 1.14 -1.86; Cu 1.80 1.04 -1.71; Cu -1.87 -1.08 -1.72; Cu 3.13 -1.12 -1.79; Cu 0.60 3.27 -1.79; Cu -0.66 -3.30 -1.79; Cu -3.19 1.08 -1.79; Cu 0.60 0.34 -3.85"}, "other site 1": {"energy_over_the_lowest_site_eV": 0.014, "place": "an hcp hollow (above an atom of the second layer)", "nearest_neighbours_A": "3 Cu at 2.35", "height_over_the_clean_slab's_outermost_atom_A": 1.82, "most_displaced_atom_of_the_slab": "Cu, by 0.03 Å", "adatom's_Bader_charge_e": 0.05, "adatom's_Hirshfeld_moment_muB": 0.0, "change_in_the_work_function_eV": -0.41, "atoms_around_the_adatom_A": "Cu 0.00 0.00 0.00; Cu 1.28 0.74 -1.83; Cu -1.28 0.74 -1.83; Cu 0.00 -1.48 -1.83; Cu 0.00 2.90 -1.80; Cu -2.51 -1.45 -1.80; Cu 2.51 -1.45 -1.80; Cu 0.00 0.00 -3.88"}}, "clean_surface": {"work_function_eV": {"r²SCAN+rVV10": 4.93, "PBEsol": 4.93, "RPBE": 4.6}, "top_layer's_d_band_centre_from_the_Fermi_level_eV": {"r²SCAN+rVV10": {"Cu": -2.63}}}, "free_atom": {"moment_muB": {"r²SCAN+rVV10": 1.0, "PBEsol": 1.0, "RPBE": 1.0}}, "run_times": ["r²SCAN+rVV10 relaxation of a bulk metal in the DFT code (1 atoms): 8 s on 8 vCPUs (AMD EPYC).", "r²SCAN+rVV10 relaxation of a clean slab (64 atoms): 268 s on 16 vCPUs (AMD EPYC).", "search for sites and paths on the learned potential PET-MAD-S v1.6.0 (65 atoms): 157 s on 8 vCPUs (Intel Xeon).", "r²SCAN+rVV10 single points that steer the search in the DFT code, 2 runs (65 atoms): 26 to 99 s each on 16 vCPUs (AMD EPYC).", "search for sites and paths on the learned potential PET-MAD-S v1.6.0, corrected to the DFT points so far, 5 runs (65 atoms): 40 to 247 s each on 8 vCPUs (AMD EPYC, Intel Xeon).", "r²SCAN+rVV10 points that settle a minimum, and its search for lower states, in the DFT code, 2 runs (65 atoms): 256 to 319 s each on 16 vCPUs (AMD EPYC).", "r²SCAN+rVV10 points that settle a saddle, and its search for lower states, in the DFT code (65 atoms): 326 s on 16 vCPUs (AMD EPYC).", "r²SCAN+rVV10 single point of a clean slab, with the search for lower states, in the DFT code (64 atoms): 239 s on 16 vCPUs (AMD EPYC).", "r²SCAN+rVV10 states of a free atom in the DFT code (1 atoms): 31 s on 8 vCPUs (AMD EPYC).", "r²SCAN+rVV10 single points for the adatom's vibrations in the DFT code, 2 runs (65 atoms): 147 to 149 s each on 16 vCPUs (AMD EPYC).", "PBEsol relaxation of a bulk metal in the DFT code (1 atoms): 7 s on 8 vCPUs (AMD EPYC).", "PBEsol relaxation of a clean slab, 2 runs (64 atoms): 11 to 136 s each on 16 vCPUs (AMD EPYC).", "PBEsol single point of a clean slab, with the search for lower states, in the DFT code (64 atoms): 141 s on 16 vCPUs (AMD EPYC).", "PBEsol states of a free atom in the DFT code (1 atoms): 11 s on 8 vCPUs (AMD EPYC).", "PBEsol points that settle a minimum, and its search for lower states, in the DFT code, 2 runs (65 atoms): 134 to 153 s each on 16 vCPUs (AMD EPYC).", "PBEsol points that settle a saddle, and its search for lower states, in the DFT code (65 atoms): 150 s on 16 vCPUs (AMD EPYC).", "RPBE relaxation of a bulk metal in the DFT code (1 atoms): 6 s on 8 vCPUs (AMD EPYC).", "RPBE relaxation of a clean slab, 2 runs (64 atoms): 14 to 157 s each on 16 vCPUs (AMD EPYC).", "RPBE single point of a clean slab, with the search for lower states, in the DFT code (64 atoms): 157 s on 16 vCPUs (AMD EPYC).", "RPBE states of a free atom in the DFT code (1 atoms): 11 s on 8 vCPUs (AMD EPYC).", "RPBE points that settle a minimum, and its search for lower states, in the DFT code, 2 runs (65 atoms): 139 to 192 s each on 16 vCPUs (AMD EPYC).", "RPBE points that settle a saddle, and its search for lower states, in the DFT code (65 atoms): 168 s on 16 vCPUs (AMD EPYC)."]}